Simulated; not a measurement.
{"formula": "AgHgNiF6", "space_group": "C2/c", "property": "electric field gradients and quadrupole couplings", "method": {"name": "r²SCAN+U (U = 2.4 eV on Ni)", "program": "our DFT code", "known_error": "These runs use our DFT code's usual PAW data, as the ground state did."}, "notes": ["The gradients are for atoms at rest. Vzz is the tensor's principal value of largest size. A coupling is the size of eQVzz/h, for the isotope's tabulated quadrupole moment Q (Stone, IAEA, INDC(NDS)-0833, 2021). A site's number counts its element's sites in the structure's order.", "Spin–orbit coupling is left out, which can move the gradients at and beside Hg. In our tests it moved some heavy elements' by next to nothing, and Bi's in Bi₂Se₃ by over half.", "We haven't compared a gradient at Hg with measurement, so the known error doesn't cover it.", "The gradients are those of the magnetic state, whose order, uneven filling of the orbitals or slight distortion can give a site a gradient or an asymmetry that the structure's symmetry forbids. Where it makes a site's atoms differ, the largest is given. An NQR line leaves out the hyperfine field of that order, which would split it.", "The remaining notes are on the crystal's structure and ground state.", "r²SCAN+U can choose the wrong magnetic order, or give one to a crystal that really has none."], "caution": "Some of these results are doubtful; see the notes after them.", "structure": {"cell": {"a": 5.383, "b": 10.283, "c": 9.017, "beta": 90.42}, "sites": [["Ag", "4a", 0, 0, 0], ["Hg", "4e", 0, 0.3223, 0.25], ["Ni", "4e", 0, 0.6494, 0.25], ["F", "8f", 0.1559, 0.2057, 0.6369], ["F", "8f", 0.1768, 0.487, 0.6348], ["F", "8f", 0.2036, 0.1445, 0.1161]], "relaxed_in": "r²SCAN+U (U = 2.4 eV on Ni)", "starting_structure": "a calculated one from the Alexandria database"}, "values": {"sites": {"Ag": {"Vzz_1e21_V_per_m2": -15.2, "asymmetry": 0.26}, "Hg": {"Vzz_1e21_V_per_m2": -27.9, "asymmetry": 0.63, "Vzz_axis": "towards a neighbouring F", "isotope": "201Hg", "quadrupole_coupling_size_MHz": 261, "highest_NQR_line_MHz": 139}, "Ni": {"Vzz_1e21_V_per_m2": 0.61, "asymmetry": 0.72, "isotope": "61Ni", "quadrupole_coupling_size_MHz": 2.4, "highest_NQR_line_MHz": 1.3}, "F1": {"Vzz_1e21_V_per_m2": -10.5, "asymmetry": 0.8}, "F2": {"Vzz_1e21_V_per_m2": 11.2, "asymmetry": 0.84}, "F3": {"Vzz_1e21_V_per_m2": 11.9, "asymmetry": 0.63}}}, "ground_state": {"method": "r²SCAN+U", "program": "our DFT code", "energy_above_hull_meV_per_atom": 55, "magnetic_order": "antiferromagnetic", "kind_of_order_is_decided_in_this_method": false}, "notes_on_the_results": {"notes": ["The gradient at Ni is less sure than the known error says. In our repeats of gradients over 0.3 × 10²¹ V/m² that passed our other checks, our DFT code's and VASP's sizes differed by over a quarter at 17 of 48 sites of Ni, against 4% of the sites of most other elements.", "Where the asymmetry is near 1, Vzz's sign and axis say little.", "The remaining notes are on the crystal's structure and ground state.", "The crystal's relaxation began in space group P-31c with 18 atoms in the primitive cell, and didn't keep that symmetry.", "The magnetic order is undecided, since the lowest states are too close to rank with confidence.", "The gap depends on the order: in r²SCAN+U and on the same k-points, another state, with a net moment of 1.0 μB per formula unit, has a gap that is 0.09 eV narrower.", "The crystal has moments on Ag, which has no U, and in our tests on such compounds the gap in r²SCAN+U was typically a third of HSE06's."]}, "run_times": {"this_property": ["Our DFT code, r²SCAN+U single point with electric field gradients (36 atoms, 84 k-points, spin-polarised): 41 s on 16 vCPUs (Intel Xeon)."]}}